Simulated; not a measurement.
{"formula": "Li2PbO3", "space_group": "C2/c", "property": "infrared spectrum", "method": {"name": "r²SCAN, from the harmonic vibrations at Γ and the Born charges", "program": "dft", "known_error": "In our tests of r²SCAN on 200 measured infrared and Raman lines of 41 crystals, half of the frequencies were within 1.6% and nine in ten within 7%, soft ones worst, but no intensity was compared with a measurement."}, "notes": ["By symmetry, the optical modes are 15Ag + 18Bg, seen in Raman spectra alone; and 17Au + 19Bu, seen in infrared spectra alone.", "Only a few kinds of bond are examined in naming a mode's motion, so it may also stretch others.", "The lines are at their harmonic, transverse frequencies. Stability away from Γ wasn't calculated. Intensities are areas, averaged over directions and for a mole of the formula as it's written. A relative one has the largest as 100, and is null where symmetry forbids the line. Brackets give the direction of the field that is absorbed. Only the main shares of the kinetic energy are given.", "The values leave out spin–orbit coupling.", "The remaining notes are on the crystal's structure and ground state.", "The gap in r²SCAN is typically 20 to 30% too narrow, by our tests."], "values": {"infrared_active_lines": 36, "strongest_line_cm-1": 353, "its_intensity_km_per_mol": 531, "total_intensity_km_per_mol": 3967, "highest_polar_longitudinal_frequency_cm-1": 592, "lines": [{"frequency_cm-1": 38, "symmetry": "Bg", "relative_intensity": null, "raman_active": true, "kinetic_energy": "Pb 80%"}, {"frequency_cm-1": 50, "symmetry": "Ag", "relative_intensity": null, "raman_active": true, "kinetic_energy": "Pb 83%, O 15%"}, {"frequency_cm-1": 54, "symmetry": "Bu (⊥ b)", "relative_intensity": 0, "raman_active": false, "kinetic_energy": "Pb 80%, Li 16%"}, {"frequency_cm-1": 63, "symmetry": "Bg", "relative_intensity": null, "raman_active": true, "kinetic_energy": "Pb 83%"}, {"frequency_cm-1": 84, "symmetry": "Bu (⊥ b)", "relative_intensity": 19, "raman_active": false, "kinetic_energy": "Li 91%", "motion": "stretches Li–O"}, {"frequency_cm-1": 85, "symmetry": "Au (∥ b)", "relative_intensity": 49, "raman_active": false, "kinetic_energy": "Li 92%", "motion": "stretches Li–O"}, {"frequency_cm-1": 92, "symmetry": "Bg", "relative_intensity": null, "raman_active": true, "kinetic_energy": "Pb 87%"}, {"frequency_cm-1": 115, "symmetry": "Au (∥ b)", "relative_intensity": 8, "raman_active": false, "kinetic_energy": "Li 82%, O 18%", "motion": "stretches Li–O"}, {"frequency_cm-1": 117, "symmetry": "Bu (⊥ b)", "relative_intensity": 36, "raman_active": false, "kinetic_energy": "Li 81%, O 17%", "motion": "stretches Li–O"}, {"frequency_cm-1": 119, "symmetry": "Bu (⊥ b)", "relative_intensity": 64, "raman_active": false, "kinetic_energy": "Li 83%, O 16%", "motion": "stretches Li–O"}, {"frequency_cm-1": 153, "symmetry": "Bu (⊥ b)", "relative_intensity": 12, "raman_active": false, "kinetic_energy": "O 66%, Li 20%"}, {"frequency_cm-1": 155, "symmetry": "Ag", "relative_intensity": null, "raman_active": true, "kinetic_energy": "O 78%", "motion": "stretches Li–O"}, {"frequency_cm-1": 160, "symmetry": "Bg", "relative_intensity": null, "raman_active": true, "kinetic_energy": "Li 49%, O 28%, Pb 24%", "motion": "stretches Li–O"}, {"frequency_cm-1": 170, "symmetry": "Bg", "relative_intensity": null, "raman_active": true, "kinetic_energy": "Pb 53%, O 25%, Li 22%"}, {"frequency_cm-1": 173, "symmetry": "Au (∥ b)", "relative_intensity": 2, "raman_active": false, "kinetic_energy": "Pb 72%, O 23%"}, {"frequency_cm-1": 173, "symmetry": "Au (∥ b)", "relative_intensity": 14, "raman_active": false, "kinetic_energy": "O 45%, Li 41%", "motion": "stretches Li–O"}, {"frequency_cm-1": 173, "symmetry": "Ag", "relative_intensity": null, "raman_active": true, "kinetic_energy": "Pb 82%, O 17%"}, {"frequency_cm-1": 176, "symmetry": "Bu (⊥ b)", "relative_intensity": 5, "raman_active": false, "kinetic_energy": "Pb 77%"}, {"frequency_cm-1": 185, "symmetry": "Bg", "relative_intensity": null, "raman_active": true, "kinetic_energy": "O 69%, Li 24%", "motion": "stretches Li–O"}, {"frequency_cm-1": 189, "symmetry": "Ag", "relative_intensity": null, "raman_active": true, "kinetic_energy": "Li 62%, O 36%", "motion": "stretches Li–O"}, {"frequency_cm-1": 191, "symmetry": "Bu (⊥ b)", "relative_intensity": 5, "raman_active": false, "kinetic_energy": "O 62%, Li 30%", "motion": "stretches Li–O"}, {"frequency_cm-1": 192, "symmetry": "Bg", "relative_intensity": null, "raman_active": true, "kinetic_energy": "Li 49%, O 35%, Pb 16%", "motion": "stretches Li–O"}, {"frequency_cm-1": 196, "symmetry": "Au (∥ b)", "relative_intensity": 55, "raman_active": false, "kinetic_energy": "O 62%, Li 30%", "motion": "stretches Li–O"}, {"frequency_cm-1": 196, "symmetry": "Bu (⊥ b)", "relative_intensity": 26, "raman_active": false, "kinetic_energy": "O 60%, Li 33%", "motion": "stretches Li–O"}, {"frequency_cm-1": 202, "symmetry": "Bg", "relative_intensity": null, "raman_active": true, "kinetic_energy": "Li 48%, O 41%", "motion": "stretches Li–O"}, {"frequency_cm-1": 208, "symmetry": "Au (∥ b)", "relative_intensity": 29, "raman_active": false, "kinetic_energy": "Li 63%, O 35%", "motion": "stretches Li–O"}, {"frequency_cm-1": 211, "symmetry": "Ag", "relative_intensity": null, "raman_active": true, "kinetic_energy": "Li 59%, O 38%", "motion": "stretches Li–O"}, {"frequency_cm-1": 225, "symmetry": "Bg", "relative_intensity": null, "raman_active": true, "kinetic_energy": "O 68%, Li 25%"}, {"frequency_cm-1": 230, "symmetry": "Au (∥ b)", "relative_intensity": 10, "raman_active": false, "kinetic_energy": "Li 61%, O 32%", "motion": "stretches Li–O"}, {"frequency_cm-1": 233, "symmetry": "Bu (⊥ b)", "relative_intensity": 45, "raman_active": false, "kinetic_energy": "Li 53%, O 34%", "motion": "stretches Li–O"}, {"frequency_cm-1": 250, "symmetry": "Ag", "relative_intensity": null, "raman_active": true, "kinetic_energy": "Li 54%, O 44%", "motion": "stretches Li–O"}, {"frequency_cm-1": 269, "symmetry": "Bu (⊥ b)", "relative_intensity": 49, "raman_active": false, "kinetic_energy": "Li 59%, O 35%", "motion": "stretches Li–O"}, {"frequency_cm-1": 303, "symmetry": "Bg", "relative_intensity": null, "raman_active": true, "kinetic_energy": "O 54%, Li 45%"}, {"frequency_cm-1": 309, "symmetry": "Au (∥ b)", "relative_intensity": 2, "raman_active": false, "kinetic_energy": "O 76%, Li 24%"}, {"frequency_cm-1": 316, "symmetry": "Ag", "relative_intensity": null, "raman_active": true, "kinetic_energy": "Li 59%, O 38%", "motion": "stretches Li–O"}, {"frequency_cm-1": 318, "symmetry": "Bu (⊥ b)", "relative_intensity": 3, "raman_active": false, "kinetic_energy": "O 49%, Li 48%", "motion": "stretches Li–O"}, {"frequency_cm-1": 319, "symmetry": "Bg", "relative_intensity": null, "raman_active": true, "kinetic_energy": "Li 84%", "motion": "stretches Li–O"}, {"frequency_cm-1": 321, "symmetry": "Au (∥ b)", "relative_intensity": 6, "raman_active": false, "kinetic_energy": "Li 70%, O 25%", "motion": "stretches Li–O"}, {"frequency_cm-1": 326, "symmetry": "Bu (⊥ b)", "relative_intensity": 1, "raman_active": false, "kinetic_energy": "Li 80%, O 16%", "motion": "stretches Li–O"}, {"frequency_cm-1": 327, "symmetry": "Ag", "relative_intensity": null, "raman_active": true, "kinetic_energy": "O 54%, Li 44%"}, {"frequency_cm-1": 330, "symmetry": "Ag", "relative_intensity": null, "raman_active": true, "kinetic_energy": "O 56%, Li 40%"}, {"frequency_cm-1": 331, "symmetry": "Au (∥ b)", "relative_intensity": 10, "raman_active": false, "kinetic_energy": "Li 58%, O 40%", "motion": "stretches Li–O"}, {"frequency_cm-1": 337, "symmetry": "Bg", "relative_intensity": null, "raman_active": true, "kinetic_energy": "Li 66%, O 29%", "motion": "stretches Li–O"}, {"frequency_cm-1": 353, "symmetry": "Bu (⊥ b)", "relative_intensity": 100, "raman_active": false, "kinetic_energy": "O 52%, Li 47%", "motion": "stretches Li–O"}, {"frequency_cm-1": 381, "symmetry": "Au (∥ b)", "relative_intensity": 8, "raman_active": false, "kinetic_energy": "O 68%, Li 29%", "motion": "stretches Pb–O and Li–O"}, {"frequency_cm-1": 382, "symmetry": "Ag", "relative_intensity": null, "raman_active": true, "kinetic_energy": "O 61%, Li 37%", "motion": "stretches Pb–O and Li–O"}, {"frequency_cm-1": 384, "symmetry": "Bg", "relative_intensity": null, "raman_active": true, "kinetic_energy": "O 75%, Li 22%", "motion": "stretches Pb–O"}, {"frequency_cm-1": 394, "symmetry": "Bu (⊥ b)", "relative_intensity": 34, "raman_active": false, "kinetic_energy": "O 63%, Li 33%", "motion": "stretches Pb–O and Li–O"}, {"frequency_cm-1": 413, "symmetry": "Bu (⊥ b)", "relative_intensity": 41, "raman_active": false, "kinetic_energy": "O 67%, Li 30%", "motion": "stretches Pb–O"}, {"frequency_cm-1": 417, "symmetry": "Bg", "relative_intensity": null, "raman_active": true, "kinetic_energy": "O 88%", "motion": "stretches Pb–O"}, {"frequency_cm-1": 422, "symmetry": "Au (∥ b)", "relative_intensity": 62, "raman_active": false, "kinetic_energy": "O 75%, Li 22%", "motion": "stretches Pb–O"}, {"frequency_cm-1": 426, "symmetry": "Ag", "relative_intensity": null, "raman_active": true, "kinetic_energy": "O 88%", "motion": "stretches Pb–O"}, {"frequency_cm-1": 436, "symmetry": "Bg", "relative_intensity": null, "raman_active": true, "kinetic_energy": "O 81%, Li 18%", "motion": "stretches Pb–O"}, {"frequency_cm-1": 439, "symmetry": "Au (∥ b)", "relative_intensity": 7, "raman_active": false, "kinetic_energy": "O 59%, Li 41%"}, {"frequency_cm-1": 444, "symmetry": "Bu (⊥ b)", "relative_intensity": 34, "raman_active": false, "kinetic_energy": "O 87%", "motion": "stretches Pb–O"}, {"frequency_cm-1": 454, "symmetry": "Ag", "relative_intensity": null, "raman_active": true, "kinetic_energy": "O 82%, Li 18%", "motion": "stretches Pb–O"}, {"frequency_cm-1": 457, "symmetry": "Au (∥ b)", "relative_intensity": 7, "raman_active": false, "kinetic_energy": "O 77%, Li 22%", "motion": "stretches Pb–O"}, {"frequency_cm-1": 469, "symmetry": "Bu (⊥ b)", "relative_intensity": 0, "raman_active": false, "kinetic_energy": "O 79%, Li 17%", "motion": "stretches Pb–O"}, {"frequency_cm-1": 469, "symmetry": "Bg", "relative_intensity": null, "raman_active": true, "kinetic_energy": "O 87%", "motion": "stretches Pb–O"}, {"frequency_cm-1": 481, "symmetry": "Bu (⊥ b)", "relative_intensity": 2, "raman_active": false, "kinetic_energy": "O 67%, Li 26%", "motion": "stretches Pb–O"}, {"frequency_cm-1": 483, "symmetry": "Ag", "relative_intensity": null, "raman_active": true, "kinetic_energy": "O 95%", "motion": "stretches Pb–O"}, {"frequency_cm-1": 486, "symmetry": "Au (∥ b)", "relative_intensity": 0, "raman_active": false, "kinetic_energy": "O 95%", "motion": "stretches Pb–O"}, {"frequency_cm-1": 490, "symmetry": "Bg", "relative_intensity": null, "raman_active": true, "kinetic_energy": "O 94%", "motion": "stretches Pb–O"}, {"frequency_cm-1": 494, "symmetry": "Bu (⊥ b)", "relative_intensity": 1, "raman_active": false, "kinetic_energy": "O 76%, Li 18%", "motion": "stretches Pb–O"}, {"frequency_cm-1": 516, "symmetry": "Ag", "relative_intensity": null, "raman_active": true, "kinetic_energy": "O 100%", "motion": "stretches Pb–O"}, {"frequency_cm-1": 522, "symmetry": "Ag", "relative_intensity": null, "raman_active": true, "kinetic_energy": "O 98%", "motion": "stretches Pb–O"}, {"frequency_cm-1": 522, "symmetry": "Au (∥ b)", "relative_intensity": 0, "raman_active": false, "kinetic_energy": "O 98%", "motion": "stretches Pb–O"}, {"frequency_cm-1": 559, "symmetry": "Bg", "relative_intensity": null, "raman_active": true, "kinetic_energy": "O 84%", "motion": "stretches Pb–O"}, {"frequency_cm-1": 570, "symmetry": "Au (∥ b)", "relative_intensity": 0, "raman_active": false, "kinetic_energy": "Li 51%, O 49%", "motion": "stretches Li–O"}]}, "structure": {"cell": {"a": 5.478, "b": 9.491, "c": 10.162, "beta": 100.23}, "sites": [["Li", "4c", 0.25, 0.25, 0], ["Li", "4e", 0, 0.5849, 0.25], ["Li", "8f", 0.2286, 0.4245, 0.4988], ["Pb", "4e", 0, 0.2488, 0.25], ["Pb", "4e", 0, 0.9162, 0.25], ["O", "8f", 0.121, 0.0819, 0.1287], ["O", "8f", 0.1292, 0.4109, 0.1249], ["O", "8f", 0.131, 0.2463, 0.6285]], "relaxed_in": "r²SCAN", "starting_structure": "a calculated one from the Open Quantum Materials Database"}, "ground_state": {"method": "r²SCAN", "program": "dft", "energy_above_hull_meV_per_atom": 9, "magnetic_order": "none"}, "notes_on_the_results": {"notes": ["The Born charges, as means over directions and each element's atoms, are 1.21 for Li, 3.77 for Pb and −2.06 for O. A line's dipole needn't follow from the mean Born charges, since their principal values run from 0.61 to 1.54 for Li, from 2.60 to 4.37 for Pb and from −2.72 to −1.53 for O.", "The remaining notes are on the crystal's structure and ground state.", "The crystal lies 9 meV per atom above another structure of this formula, one from the Materials Project in space group C2/c too but with its atoms arranged differently."]}, "run_times": {"this_property": ["r²SCAN DFPT Γ-point phonons, permittivity and Born charges with their ground state (24 atoms, 60 k-points, further k-points of its own for the field's response): 2.1 min on 16 vCPUs (Intel Xeon).", "r²SCAN DFPT Γ-point phonons with their ground state (24 atoms, 256 k-points): 2.1 min on 16 vCPUs (AMD EPYC).", "Together these used 68 vCPU-minutes."]}}